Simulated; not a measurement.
{"formula": "PbTeF6", "space_group": "P2_1/c", "property": "band gap under pressure", "method": {"name": "r²SCAN, from cells of slightly less and more volume with the shape and atoms relaxed, at 0 K", "program": "dft", "known_error": "In our tests of r²SCAN on nine mostly stiff crystals without moments, the gap's dE/d ln V was on average 1.0 eV from the measured one and its dE/dP 7 meV per GPa, though a soft crystal's error per GPa can be many times that."}, "notes": ["The slopes leave out spin–orbit coupling, which can change them.", "The remaining notes are on the crystal's structure and ground state.", "Without spin–orbit coupling, the gap in r²SCAN of a halide of Tl or Pb is typically about 10% too narrow.", "With spin–orbit coupling a gap in r²SCAN is usually too narrow, so it needn't be nearer the real one than the gap without."], "caution": "Some of these results are doubtful; see the notes after them.", "values": {"gap_slope_with_pressure_meV_per_GPa": -8.0, "gap_slope_with_log_volume_eV": 0.19, "least_direct_gap_slope_with_log_volume_eV": 0.03, "hydrostatic_bulk_modulus_GPa": 23.8}, "structure": {"cell": {"a": 4.616, "b": 12.815, "c": 8.469, "beta": 101.8}, "sites": [["Pb", "4e", 0.145, 0.0047, 0.3034], ["Te", "4e", 0.4387, 0.7247, 0.5327], ["F", "4e", 0.1803, 0.6034, 0.4621], ["F", "4e", 0.2002, 0.1821, 0.4401], ["F", "4e", 0.244, 0.6888, 0.8367], ["F", "4e", 0.2795, 0.5323, 0.0833], ["F", "4e", 0.3045, 0.1201, 0.8397], ["F", "4e", 0.3822, 0.1726, 0.1333]], "relaxed_in": "r²SCAN", "starting_structure": "a calculated one from the Materials Project"}, "ground_state": {"method": "r²SCAN", "program": "dft", "energy_above_hull_meV_per_atom": 0, "band_gap_eV": 5.23, "band_gap_with_spin_orbit_eV": 4.73, "magnetic_order": "none"}, "notes_on_the_results": {"notes": ["With 2% less and more volume (steps of 0.02 in ln V), and the shape and atoms relaxed, the pressure changes by +0.53 and −0.42 GPa, which is a bulk modulus of 23.8 GPa. Each 1% of volume changes a by 0.31%, b by 0.38% and c by 0.38%, and the angles too.", "The r²SCAN gap changes by −5 meV when squeezed and by +3 meV when stretched, so dE/d ln V is 0.19 eV and dE/dP is −8.0 meV per GPa.", "The least direct gap changes by 0 meV when squeezed and by +1 meV when stretched, so its dE/d ln V is 0.03 eV and its dE/dP is −1.1 meV per GPa.", "A slope of under 1 eV in the volume is within the method's error, so even its sign is unsure.", "The remaining notes are on the crystal's structure and ground state.", "The ground state's band edges weren't searched for again with spin–orbit coupling, so its gap with that may be too wide."]}, "run_times": {"this_property": ["r²SCAN relaxation in a fixed cell, 9 runs (32 atoms, 84 k-points): from 22 s (1 step) to 86 s (7 steps) on 16 vCPUs (AMD EPYC), summing to 8.4 min.", "r²SCAN single point with band energies, 3 runs (32 atoms, 20 k-points, bands at 38 k-points): 13 to 18 s each on 16 vCPUs (AMD EPYC), summing to 49 s.", "Together these used 2.5 vCPU-hours."]}}